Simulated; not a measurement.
{"formula": "SrAuZn2In", "space_group": "Imm2", "property": "Bader charges", "method": {"name": "r²SCAN, with Bader's analysis of the density", "program": "our DFT code", "known_error": "In our tests on over 100 crystals, our DFT code's and VASP's mean charges of an element differed by 0.01 e in the median, and by about 0.3 e at most, in perchlorates, where our DFT code's match a calculation with all the electrons."}, "notes": ["Sites are numbered by element in the order of the structure's list, and are given only where an element's atoms differ by 0.05 e or more.", "A Bader charge is not an oxidation state: in a salt it's usually smaller, and in an alloy it also counts how the atoms share the space.", "Our own script averages the atoms' charges, and gives any maximum of the density on a bond between two like atoms of a non-metal or metalloid to those atoms.", "Electrons between the atoms, as in an electride, count as an atom's unless the density has a maximum there.", "The values leave out spin–orbit coupling."], "structure": {"cell": {"a": 4.403, "b": 4.393, "c": 11.567}, "sites": [["Sr", "2a", 0, 0, 0], ["Au", "2a", 0, 0, 0.3937], ["Zn", "2a", 0, 0, 0.6157], ["Zn", "2b", 0, 0.5, 0.2494], ["In", "2b", 0, 0.5, 0.7488]], "relaxed_in": "r²SCAN", "starting_structure": "a calculated one from the Alexandria database"}, "values": {"mean_charges_e": {"Sr": 1.42, "Au": -1.2, "Zn": -0.15, "In": 0.07}, "charges_of_unlike_sites_e": {"Zn1": -0.28, "Zn2": -0.01}, "mean_basin_volumes_Å3": {"Sr": 19.6, "Au": 29.4, "Zn": 19.6, "In": 23.8}}, "ground_state": {"method": "r²SCAN", "program": "our DFT code", "energy_above_hull_meV_per_atom": 46, "magnetic_order": "none"}, "run_times": {"this_property": ["Our DFT code, r²SCAN single point with Bader charges (5 atoms, 864 k-points): 40 s on 4 vCPUs (AMD EPYC)."]}}